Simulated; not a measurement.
{"formula": "La4Ge3S12", "space_group": "R3c", "property": "electric field gradients and quadrupole couplings", "method": {"name": "r²SCAN", "program": "dft", "known_error": "In our tests on 74 crystals, 83 quadrupole couplings of various elements lay typically 10% from the measured ones, and within 25% four times in five, though small ones can be far off."}, "notes": ["The gradients are for atoms at rest. Vzz is the tensor's principal value of largest size. A coupling is the size of eQVzz/h, for the isotope's tabulated quadrupole moment Q (Stone, IAEA, INDC(NDS)-0833, 2021). A site's number counts its element's sites in the structure's order.", "The remaining notes are on the crystal's structure and ground state.", "The gap in r²SCAN is typically 20 to 30% too narrow, by our tests."], "structure": {"cell": {"a": 19.599, "c": 8.142}, "sites": [["La", "6a", 0, 0, 0], ["La", "18b", 0.0032, 0.2311, 0.2056], ["Ge", "18b", 0.1462, 0.4667, 0.3222], ["S", "18b", 0.0633, 0.3946, 0.5182], ["S", "18b", 0.0857, 0.2011, 0.501], ["S", "18b", 0.1242, 0.0606, 0.7506], ["S", "18b", 0.1539, 0.3794, 0.1645]], "relaxed_in": "r²SCAN", "starting_structure": "a calculated one from the Materials Project"}, "values": {"sites": {"La1": {"Vzz_1e21_V_per_m2": -8.3, "asymmetry": 0.0, "Vzz_axis": "along c", "isotope": "139La", "quadrupole_coupling_size_MHz": 41.3, "highest_NQR_line_MHz": 8.86}, "La2": {"Vzz_1e21_V_per_m2": 11.3, "asymmetry": 0.73, "Vzz_axis": "at 89° to its shortest bond (to S)", "isotope": "139La", "quadrupole_coupling_size_MHz": 56.2, "highest_NQR_line_MHz": 11.4}, "Ge": {"Vzz_1e21_V_per_m2": 5.23, "asymmetry": 0.61, "isotope": "73Ge", "quadrupole_coupling_size_MHz": 24.8, "highest_NQR_line_MHz": 4.0}, "S1": {"Vzz_1e21_V_per_m2": 15.3, "asymmetry": 0.31, "isotope": "33S", "quadrupole_coupling_size_MHz": 25.6, "highest_NQR_line_MHz": 13.0}, "S2": {"Vzz_1e21_V_per_m2": 14.1, "asymmetry": 0.26, "isotope": "33S", "quadrupole_coupling_size_MHz": 23.6, "highest_NQR_line_MHz": 11.9}, "S3": {"Vzz_1e21_V_per_m2": 11.7, "asymmetry": 0.14, "isotope": "33S", "quadrupole_coupling_size_MHz": 19.6, "highest_NQR_line_MHz": 9.81}, "S4": {"Vzz_1e21_V_per_m2": 13.1, "asymmetry": 0.29, "isotope": "33S", "quadrupole_coupling_size_MHz": 22.1, "highest_NQR_line_MHz": 11.2}}}, "ground_state": {"method": "r²SCAN", "program": "dft", "energy_above_hull_meV_per_atom": 0, "magnetic_order": "none"}, "run_times": {"this_property": ["r²SCAN single point with electric field gradients (38 atoms, 54 k-points): 21 s on 16 vCPUs (AMD EPYC)."]}}